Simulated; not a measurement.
{"formula": "CaTa2O6", "space_group": "Pnma", "property": "barrier to an ion's migration", "of": {"ion": "O", "charge": -2, "mechanism": "vacancy", "path": "the easiest"}, "method": {"name": "r²SCAN in a supercell, on paths from nudged elastic bands in the learned potential PET-MAD", "program": "The DFT code, with UPET 0.3.1 and ASE 3.30 for the paths", "known_error": "For doubly charged ions in crystals without moments we have compared only four barriers with measurements, which plain r²SCAN missed by 0.1 to 0.3 eV, three of them too low."}, "notes": ["The barrier is the least energy, above the lowest form of one isolated vacancy, at which the hops that were found join into an endless path. The energy to make the vacancy, its binding to other defects, and zero-point motion are left out.", "The supercell has 72 atoms and repeats every 9.2 Å, with the crystal's lattice held. The vacancy is made by removing O²⁻, against a uniform background charge, so no polaron goes with it.", "The potential's own figures come from structures that the learned potential PET-MAD relaxed and DFT didn't. The potential was trained on r²SCAN, and has no notion of charge.", "Within one search, any second potential only recalculates the energies, with no atom moved, and its figures aren't given here.", "An element's sites are numbered in the order in which the structure lists them.", "The search follows a limited number of forms and hops, and can miss a lower path.", "Fixed settings of the search for hops, unless a run says otherwise: BFGS relaxes the defect's forms to 0.015 eV/Å or for 150 steps, whichever comes first. Each hop is first relaxed halfway along, in up to 5 of the roomiest ways past the atoms in between. Only hops that may bear on a barrier, and a few more, get a band, by one of those ways. Another way gets one only if its middle lies below that band's top, so a lower way can be missed. A band starts with 5 to 9 images between its ends, and has springs of 1 eV/Å² and the improved tangent. FIRE moves it to 0.3 eV/Å or for 25 steps, and then, with its top image climbing and looser limits for the others, to 0.04 eV/Å or for 80 steps. A band that passes a resting place is split there. A top image that hasn't settled is then moved on its own, by BFGS. A hop is given up if its ends relax to other places, if over 0.12 eV/Å is left on its top image, or if an atom jumps over 2.2 Å between images. In a larger cell BFGS relaxes each form and saddle to 0.01 eV/Å or for 110 steps, with a saddle kept from moving along its unstable mode, or along its band if none is found. It counts as lost there if its fastest atom's distance to one of its 4 nearest neighbours changes by over 0.3 Å. Any band still running 120 minutes into the search is stopped, and so is any relaxation at 180 minutes.", "Fixed settings of the denser bands in PET-MAD: up to 12 hops that still have no saddle, and may decide the easiest path or the barrier that was asked for, get such bands from two starts, and keep the lower. Those have 7 to 35 images between their ends, whatever number the run has set, and springs of 5 eV/Å². FIRE moves them whole for up to 250 steps, and only then do their top images climb, by BFGS. They are given up 220 minutes into the search, and in this potential the search's other two limits on time are 180 minutes longer than usual.", "Fixed settings of DFT's correction of a hop: it takes up to 10 quasi-Newton steps, which start from the potential's force constants and move no atom over 0.2 Å. They end once the next is predicted to change the energy by under 0.02 eV, or 0.06 after the last that is allowed, and that change is added. A saddle whose first forces reach 0.15 eV/Å (rms) is also tested by a step off it, if any step is left.", "The values leave out spin–orbit coupling.", "The remaining notes are on the crystal's structure and ground state.", "In a wide-gap oxide of Ti, V, Nb, Ta, Mo or W, the gap in r²SCAN is typically 0 to 15% below the measured edge of absorption, by our tests."], "caution": "Some of these results are doubtful; see the notes after them.", "values": {"barrier_eV": 0.96, "path_crosses_the_crystal": "along b", "hops_calculated_in_DFT": [{"between": "O3 and O3", "length_Å": 2.59, "saddle_above_the_lowest_form_eV": 0.58}, {"between": "O1 and O3", "length_Å": 2.73, "saddle_above_the_lowest_form_eV": 0.96}, {"between": "O2 and O3", "length_Å": 2.84, "saddle_above_the_lowest_form_eV": 1.04}], "energy_above_the_lowest_form_eV": {"O2": 0.0, "O1": 0.01, "O3": 0.15, "O4": 0.6}, "neighbours_of_the_moving_ion": {"at_the_limiting_saddle": "1 Ta at 1.81 Å and 1 Ca at 2.18 Å", "nearest_other_atom_there": "O at 2.58 Å", "nearest_Ta_there_had_they_not_moved": "1.53 Å", "nearest_Ta_when_it_is_on_its_lattice_site": "2 at 1.95 to 2.13 Å"}, "by_the_learned_potential_alone": {"barrier_without_size_correction_eV": null, "energies_along_the_limiting_hop_without_size_correction_eV": [0.0, 0.22, 0.7, 1.0, 0.84, 0.42, 0.08], "limiting_hop_bows_by_Å": 0.1}}, "structure": {"cell": {"a": 11.095, "b": 7.505, "c": 5.362}, "sites": [["Ca", "4c", 0.0418, 0.25, 0.0417], ["Ta", "8d", 0.1412, 0.5056, 0.5378], ["O", "4c", 0.1448, 0.25, 0.4479], ["O", "4c", 0.378, 0.25, 0.1629], ["O", "8d", 0.024, 0.5406, 0.2711], ["O", "8d", 0.2123, 0.061, 0.8702]], "relaxed_in": "r²SCAN", "starting_structure": "a measured one from the Crystallography Open Database"}, "ground_state": {"method": "r²SCAN", "program": "dft", "energy_above_hull_meV_per_atom": 0, "magnetic_order": "none"}, "notes_on_the_results": {"notes": ["As the potential relaxes it in this supercell, without DFT, the vacancy is lowest at O1. It is 0.08 eV higher at O3, 0.08 eV higher at O2 and 0.49 eV higher at O4.", "The potential's figures are counted from its own lowest form, which it puts 0.08 eV below the one that is lowest in r²SCAN.", "The barrier isn't corrected for the strain between the defect and its periodic copies, which is often worth 0.1 eV. The potential's correction, from a cell of 288 atoms (15.4 Å), wasn't applied, since its energies shift there against each other by up to 0.22 eV, which is more than strain would explain, so the cell's size may matter more than usual. The potential's own barrier is about the same in both cells, at 1.00 and 1.01 eV. By a sum over point charges, the charge's interaction with its copies makes the barrier too high by about 0.5 eV divided by the static permittivity, which wasn't calculated.", "On the potential's vacancy and saddle, r²SCAN found forces of 0.16 eV/Å (rms). Relaxing them in r²SCAN moved atoms by up to 0.05 Å. That took 1 step for the vacancy and 1 step for the saddle.", "Of 24 candidate hops, the potential has a finished band for 12. The search dropped 1 of the 24 beforehand, for lying over about 8 eV halfway or for sliding to another resting place. With no correction for the cell's size, it has the limiting hop's top at 1.00 eV. The lowest hops that this calculation left to the potential are one from O2 to O4, of 2.80 Å, with its top at 1.23 eV; one from O3 to O4, of 2.73 Å, at 1.32 eV; one from O1 to O4, of 2.78 Å, at 1.36 eV. Those with no finished band include one from O1 to O3, of 2.87 Å, whose roughly relaxed middle lies at 1.50 eV.", "Joining hops into one network in all three directions takes 1.33 eV, by a calculation that rests partly on structures which only the potential relaxed.", "The potential's own barrier has no value, since the vacancy's forms shift against each other by 0.21 eV between supercells of 72 and 288 atoms. Taken as they stand, its energies give 1.00 eV in this supercell."]}, "run_times": {"this_property": ["The learned potential PET-MAD, relaxations and nudged elastic bands for a vacancy's hops, then single points of the smaller cell in PET-OMat (71 atoms, at least 12 paths, minima and saddles relaxed again with 287 atoms): 15 min on 16 vCPUs (AMD EPYC).", "The learned potential PET-MAD, finite-difference Hessian to precondition DFT's steps, 7 runs (71 atoms): 62 to 76 s each on 4 vCPUs (AMD EPYC), summing to 8.5 min.", "r²SCAN single point, 15 runs (71 atoms, 1 k-point, charged cell): 16 to 20 s each on 4 vCPUs (AMD EPYC), summing to 4.5 min.", "Together these used 4.9 vCPU-hours."]}}